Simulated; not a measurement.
{"formula": "BaMg3Ge2", "space_group": "C2/m", "property": "plasma frequency and Fermi velocity", "method": {"name": "r²SCAN", "program": "The DFT code and BoltzTraP2 26.3.1", "known_error": "In our tests on 28 metals, its plasma frequencies missed the measured ones by 13% in the median and were mostly too high, most of all in the magnets Fe and FeSn, at 1.7 and 2.6 times the measured."}, "notes": ["BoltzTraP2 interpolated the bands from 2561 irreducible k-points. The sums over the Fermi surface are at 300 K, without spin–orbit coupling. The plasma frequency is Drude's, unscreened. All electrons are taken to have one mean free path λ, which isn't calculated. Correlations that make electrons heavier are left out."], "values": {"plasma_frequency_eV": 2.37, "rms_fermi_velocity_1e5_m_per_s": 4.09, "resistivity_times_mean_free_path_1e-16_ohm_m2": 38.8, "lowest_plasma_frequency_eV": 1.34, "highest_plasma_frequency_eV": 2.75, "resistivity_times_mean_free_path_along_best_axis_1e-16_ohm_m2": 29.5, "resistivity_times_mean_free_path_along_worst_axis_1e-16_ohm_m2": 94.3}, "structure": {"cell": {"a": 18.268, "b": 4.472, "c": 11.127, "beta": 103.4}, "sites": [["Ba", "2a", 0, 0, 0], ["Ba", "4i", 0.1543, 0, 0.7056], ["Mg", "2d", 0, 0.5, 0.5], ["Mg", "4i", 0.0449, 0, 0.3463], ["Mg", "4i", 0.2139, 0, 0.3923], ["Mg", "4i", 0.3218, 0, 0.0242], ["Mg", "4i", 0.3738, 0, 0.7848], ["Ge", "4i", 0.197, 0, 0.1336], ["Ge", "4i", 0.3545, 0, 0.5352], ["Ge", "4i", 0.4725, 0, 0.2194]], "relaxed_in": "r²SCAN", "starting_structure": "a calculated one from the Alexandria database"}, "ground_state": {"method": "r²SCAN", "program": "dft", "energy_above_hull_meV_per_atom": 48, "magnetic_order": "none"}, "notes_on_the_results": {"notes": ["The plasma frequency is 2.75 eV at 14° from [101], 2.74 along b and 1.34 at 14° from [10−1], with a root mean square of 2.37. On their own k-mesh, these sums have 0.32 states per eV and atom at the Fermi level.", "The resistivity times λ is 29.5 × 10⁻¹⁶ Ω m² at 13° from [101], 30.5 along b and 94.3 at 14° from [10−1], with a harmonic mean of 38.8."]}, "run_times": {"this_property": ["r²SCAN single point with band energies, 10 runs (18 atoms, 120 k-points): from 17 s (bands at 60 k-points) to 1.9 min (bands at 1,280 k-points) on 16 vCPUs (AMD EPYC), summing to 9.5 min.", "BoltzTraP2, band interpolation and Boltzmann transport, 5 runs (18 atoms, 6 bands): from 2 s (60 irreducible k-points) to 35 s (2,561 irreducible k-points) on 4 vCPUs (AMD EPYC), summing to 47 s.", "Together these used 2.6 vCPU-hours."]}}